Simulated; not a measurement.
{"formula": "Zr6BSb2", "space_group": "P-62m", "property": "relaxed structure and formation energy", "method": {"name": "r²SCAN", "program": "dft", "known_error": "On compounds other than oxides and halides in our tests, it missed measured formation enthalpies by 0.06 eV per atom and volumes by 1.6% on average. Its competing phases and elements may have used any of our builds. Put on one zero, their energies agreed within 0.13 meV per atom in nine of ten, but about one magnetic run in fifty ended in another state."}, "notes": ["A learned potential took the relaxation's first steps, and DFT finished it. No distortion of lower symmetry was looked for, except any that an order of spins or orbitals brings, so the crystal may be unstable against one.", "The values with spin–orbit coupling rest on a further run, with no atom moved. All the others leave it out.", "The hull is built from a list of measured and predicted phases of these elements, in the same method. Most of those were relaxed by a learned potential and then loosely by DFT, which in a few left the potential's cell as it was.", "In our tests the cohesive energies of 22 transition metals missed by 0.4 eV per atom on average, and a compound carries its elements' errors in proportion.", "The states at the Fermi level are averaged over about 0.1 eV.", "A label such as Zr1 counts that element's sites, in the structure's order.", "The formation energy is relative to ω-Zr (lower in r²SCAN than its usual form), α-rhombohedral B and rhombohedral Sb.", "Our list of phases has no other structure of this formula, so none was compared."], "values": {"formation_energy_eV_per_atom": -0.699, "energy_above_hull_meV_per_atom": 0, "cohesive_energy_eV_per_atom": 5.75, "band_gap_eV": 0.0, "states_at_fermi_level_per_eV_per_atom": 0.31, "unenhanced_sommerfeld_coefficient_mJ_per_K2_per_mol_of_atoms": 0.73, "density_g_per_cm3": 7.17, "volume_Å3_per_atom": 20.63, "magnetic_order": "none", "formation_energy_with_spin_orbit_eV_per_atom": -0.699, "band_gap_with_spin_orbit_eV": 0.0, "states_at_fermi_level_with_spin_orbit_per_eV_per_atom": 0.31, "dimensions_of_bonding": 3, "is_polar": false, "nearest_neighbours_Å": {"Zr–B": 2.56, "Zr–Sb": 2.98}, "neighbours": {"Zr1": "1 B at 2.97 Å, 4 Sb at 2.99 Å and 8 Zr (4 at 3.20, 2 at 3.40 and 2 at 3.75 Å)", "Zr2": "2 B at 2.56 Å (94° apart), 2 Sb at 2.98 Å and 10 Zr at 3.02 to 3.75 Å", "B": "9 Zr (6 at 2.56 and 3 at 2.97 Å)", "Sb": "9 Zr (3 at 2.98 and 6 at 2.99 Å)"}, "shortest_distances_of_other_pairs_Å": {"Sb–Sb": 3.75}, "lowest_mixture_of_other_formulas": [{"formula": "Zr3Sb", "space_group": "I-4", "share_of_atoms": 0.667, "formation_energy_eV_per_atom": -0.577, "structure_is_from": "the Materials Project"}, {"formula": "ZrB2", "space_group": "P6/mmm", "share_of_atoms": 0.167, "formation_energy_eV_per_atom": -1.063, "structure_is_from": "the Materials Project"}, {"formula": "Zr2Sb", "space_group": "I4/mmm", "share_of_atoms": 0.167, "formation_energy_eV_per_atom": -0.745, "structure_is_from": "the Materials Project"}], "energy_above_that_mixture_meV_per_atom": -13}, "structure": {"cell": {"a": 7.557, "c": 3.755}, "sites": [["Zr", "3f", 0.3935, 0, 0], ["Zr", "3g", 0.7689, 0, 0.5], ["B", "1a", 0, 0, 0], ["Sb", "2d", "1/3", "2/3", 0.5]], "relaxed_in": "r²SCAN", "before_relaxation": {"source": "a guess, made by putting other elements into another crystal's structure, and relaxing or resizing it with learned potentials", "space_group": "P-62m", "cell": {"a": 7.626, "c": 3.71}, "sites": [["Zr", "3f", 0.3901, 0, 0], ["Zr", "3g", 0.7697, 0, 0.5], ["B", "1a", 0, 0, 0], ["Sb", "2d", "1/3", "2/3", 0.5]]}}, "notes_on_the_results": {"notes": ["The relaxed crystal is itself among the listed phases, one built by analogy with a form of Zr₆CoSb₂.", "No lower state came from starting with parallel spins."]}, "run_times": {"relaxation_and_ground_state": ["The learned potential PET-MAD, first guess at the structure, which DFT may not use (9 atoms): 11 s on 4 vCPUs (AMD EPYC).", "r²SCAN single point, 5 runs (9 atoms): from 12 s (250 k-points, light settings) to 23 s (637 k-points) on 4 vCPUs (AMD EPYC), summing to 91 s.", "r²SCAN relaxation (9 atoms, 250 k-points, 6 steps): 22 s on 4 vCPUs (AMD EPYC).", "r²SCAN relaxation (9 atoms, 637 k-points, 3 steps): 10 s on 16 vCPUs (AMD EPYC).", "r²SCAN single point with band energies (9 atoms, 297 k-points, bands at 132 k-points): 10 s on 16 vCPUs (AMD EPYC).", "r²SCAN single point with density of states (9 atoms, 128 k-points, 1,024-point k-mesh for the density of states): 17 s on 4 vCPUs (AMD EPYC).", "r²SCAN+SOC single point with density of states (9 atoms, 128 k-points, 1,024-point k-mesh for the density of states): 22 s on 16 vCPUs (AMD EPYC).", "Together these used 21 vCPU-minutes."]}}